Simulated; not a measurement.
{"guest": "I", "face": "Ta(110)", "about": "I in place of Ta, from the face inwards. That bears on whether it gathers at the face of a growing film of Ta, or is buried in it.", "method": "Plane-wave PAW DFT in VASP 6.6.1, with its usual datasets at 450 eV. rev-vdW-DF2 made the structures, from the proposals of the learned potential PET-MAD. RPBE, BEEF-vdW and r²SCAN+rVV10 are single points on those, with all lengths scaled to each one's own lattice. The face is an ideal one, in a small cell with no other defect, and energies are electronic unless they say otherwise. The slab is Ta48, 11.6 Å thick with its lowest 16 atoms held, in a cell of 0.62 nm² by 25.2 Å. Its k-mesh is 3×3 for structures and 4×4 shifted for energies, which are extrapolated from a Gaussian smearing of 0.2 eV, and have a dipole correction. The slab's runs have no spin, and each state was tested for a magnet from one start in rev-vdW-DF2. Against rev-vdW-DF2's, lengths are +1.2% in RPBE, +0.7% in BEEF-vdW, +0.1% in r²SCAN+rVV10. The guest is counted from HI less ½ H2, in the gas, and the atom that it replaces from solid Ta.", "search": "One Ta atom was replaced in each of 3 of its planes. At each site, PET-MAD relaxed 32 starts up to 1.5 Å off the site, and DFT the lowest one or two that stayed within 2.4 Å of it and left the other atoms on theirs. Any structure in which whole planes of the film had slid was set aside, even if lower, since these values are for the unfaulted film. The guest may be lower between the atoms, on top of the face, or where a neighbour has filled the site, none of which is sought here, and nor is any barrier.", "known_errors": ["Our check against measurements, mostly quoted ones, had only lone atoms in pure metals, with no halogen and only two on a lattice site. It added the interstitials' zero-point energies. For the deepest H's energy against the enthalpy of solution in the bulk, in 14 cases (H), rev-vdW-DF2 was off by a mean 0.11 eV (24% of their mean size), and by 21% in the changes between them, which met our mark. The first figure is 42% in RPBE, 52% in BEEF-vdW and 23% in r²SCAN+rVV10. For the face's state against the deepest, beside the enthalpy of segregation, in 15 cases (C, S, Si and H), rev-vdW-DF2 was off by a mean 0.29 eV (23% of their mean size), and by 56% in the changes between them, which missed our mark. The first figure is 25% in RPBE, 25% in BEEF-vdW and 30% in r²SCAN+rVV10. Those on a lattice site were off by 0.70 eV (50%) and 0.75 eV (79%), against measurements that we had marked beforehand as weak.", "In random samples, the differences between a case's states and tops moved by a mean 0.01 eV (1% of their mean size) and at most 0.10 eV, in 174 cases, with two more k-points each way in rev-vdW-DF2. Lone atoms' formation energies then moved by a mean 0.01 eV (1% of their mean size) and at most 0.14 eV, in 171 cases. The Bader charges' grid wasn't tested.", "Our DFT code, a second code with its own datasets, differed on the energies between states and tops by a mean 0.02 eV (1% of their mean size) and at most 0.14 eV, in 122 cases, and in r²SCAN+rVV10 by a mean 0.02 eV (1% of their mean size) and at most 0.15 eV, in 122 cases. It didn't repeat the formation energies.", "On lattice sites, a larger slab moved those differences in rev-vdW-DF2 by a mean 0.11 eV (13% of their mean size) and at most 0.53 eV, in 18 cases, and the formation energies by a mean 0.09 eV (5% of their mean size) and at most 0.59 eV, in 20 cases.", "Between the atoms, a larger slab moved those differences in rev-vdW-DF2 by a mean 0.08 eV (4% of their mean size) and at most 0.37 eV, in 9 cases, and the formation energies by a mean 0.05 eV (4% of their mean size) and at most 0.20 eV, in 9 cases.", "With three times the starts, on the same potential, 1 of 119 states and 1 of 15 tops were new or over 0.05 eV lower."], "sites": [{"site_under_the_outermost_atoms_Å": 0.0, "the_guest_lies": "beside or over the vacancy, rather than in it", "formation_energy_eV": {"rev-vdW-DF2": -1.67, "RPBE": -1.19, "BEEF-vdW": -1.5, "r²SCAN+rVV10": -1.77, "range": "0.58 eV, 38% of their mean size", "signs": "agree"}, "energy_over_that_at_4.6_Å_eV": {"rev-vdW-DF2": -3.33, "RPBE": -3.62, "BEEF-vdW": -3.58, "r²SCAN+rVV10": -3.56, "range": "0.29 eV, 8% of their mean size", "signs": "agree"}, "in_rev-vdW-DF2": {"move_off_the_site_Å": 2.12, "height_over_the_clean_face's_outermost_atoms_Å": 1.79, "nearest_neighbours_Å": {"Ta": [2.89, 3.02, 3.02]}, "bader_charge_e": -0.56, "largest_move_of_a_film_atom_Å": 0.16, "it_and_its_neighbours_Å": "I 0.00 0.00 1.79; Ta 1.88 -1.33 0.04; Ta 1.74 1.62 -0.07; Ta -0.94 -2.18 -0.07"}}, {"site_under_the_outermost_atoms_Å": 2.2, "the_guest_lies": "in the site", "formation_energy_eV": {"rev-vdW-DF2": 2.29, "RPBE": 3.04, "BEEF-vdW": 2.69, "r²SCAN+rVV10": 2.42, "range": "0.75 eV, 29% of their mean size", "signs": "agree"}, "energy_over_that_at_4.6_Å_eV": {"rev-vdW-DF2": 0.63, "RPBE": 0.6, "BEEF-vdW": 0.6, "r²SCAN+rVV10": 0.62, "range": "0.03 eV, 5% of their mean size", "signs": "agree"}, "in_rev-vdW-DF2": {"move_off_the_site_Å": 0.16, "height_over_the_clean_face's_outermost_atoms_Å": -2.4, "nearest_neighbours_Å": {"Ta": [2.85, 2.85, 2.92, 2.92, 2.92, 2.92, 2.96, 2.96, 3.19, 3.19, 3.31, 3.31, 3.46, 3.46]}, "bader_charge_e": -0.77, "largest_move_of_a_film_atom_Å": 0.12, "it_and_its_neighbours_Å": "I 0.00 0.00 -2.40; Ta 1.41 -1.00 -4.67; Ta -1.41 1.00 -4.67; Ta 0.00 -2.91 -2.17; Ta -2.74 -0.97 -2.18; Ta 2.74 0.97 -2.17; Ta 0.00 2.91 -2.17; Ta -1.39 0.99 0.01; Ta 1.39 -0.98 0.01; Ta -1.35 -1.91 -4.57; Ta 1.35 1.91 -4.57; Ta 2.70 -1.91 -2.24; Ta -2.70 1.91 -2.24; Ta -1.39 -1.96 0.09; Ta 1.39 1.96 0.09"}}, {"site_under_the_outermost_atoms_Å": 4.6, "the_guest_lies": "in the site", "formation_energy_eV": {"rev-vdW-DF2": 1.66, "RPBE": 2.43, "BEEF-vdW": 2.08, "r²SCAN+rVV10": 1.8, "range": "0.77 eV, 39% of their mean size", "signs": "agree"}, "in_rev-vdW-DF2": {"move_off_the_site_Å": 0.03, "height_over_the_clean_face's_outermost_atoms_Å": -4.6, "nearest_neighbours_Å": {"Ta": [2.92, 2.92, 2.93, 2.93, 2.93, 2.93, 2.97, 2.98, 3.3, 3.3, 3.31, 3.32, 3.37, 3.37]}, "bader_charge_e": -0.78, "largest_move_of_a_film_atom_Å": 0.11, "it_and_its_neighbours_Å": "I 0.00 0.00 -4.60; Ta 1.38 -0.97 -6.98; Ta -1.38 0.98 -6.98; Ta 0.00 -2.93 -4.54; Ta -2.76 -0.98 -4.54; Ta 2.76 0.98 -4.54; Ta 0.00 2.93 -4.54; Ta 1.37 -0.96 -2.14; Ta -1.36 0.97 -2.14; Ta 2.70 -1.91 -4.55; Ta -2.70 1.91 -4.55; Ta -1.36 -1.93 -6.93; Ta 1.36 1.93 -6.93; Ta -1.36 -1.92 -2.18; Ta 1.36 1.92 -2.18"}}], "run_times": ["rev-vdW-DF2 single points on a crystal at several volumes in VASP (1 atoms): 398 s on 16 vCPUs (AMD EPYC).", "RPBE single points on a crystal at several volumes in VASP (1 atoms): 25 s on 16 vCPUs (AMD EPYC).", "BEEF-vdW single points on a crystal at several volumes in VASP (1 atoms): 386 s on 16 vCPUs (AMD EPYC).", "r²SCAN+rVV10 single points on a crystal at several volumes in VASP (1 atoms): 97 s on 16 vCPUs (AMD EPYC).", "a search with the learned potential PET-MAD, 4 runs (48 atoms): 24 to 74 s each on 16 vCPUs (AMD EPYC, Intel Xeon).", "rev-vdW-DF2 relaxation of a slab in VASP, with the learned potential PET-MAD choosing the steps, 5 runs (48 atoms): 692 to 1,013 s each on 16 vCPUs (AMD EPYC, Intel Xeon).", "rev-vdW-DF2 single point on a slab in VASP, with Bader's charges by critic2, 4 runs (48 atoms): 401 to 476 s each on 16 vCPUs (AMD EPYC, Intel Xeon).", "RPBE, BEEF-vdW and r²SCAN+rVV10 single points on a slab in VASP, 4 runs (48 atoms): 1,744 to 2,712 s each on 16 vCPUs (AMD EPYC, Intel Xeon).", "rev-vdW-DF2 test for spin in VASP, 4 runs (48 atoms): 1,242 to 3,277 s each on 16 vCPUs (AMD EPYC).", "rev-vdW-DF2 relaxation of a molecule, and its single points in four functionals, in VASP, 2 runs (2 atoms): 132 to 291 s each on 16 vCPUs (AMD EPYC, Intel Xeon)."]}